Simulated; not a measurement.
{"formula": "Na2LiAgSe2", "space_group": "Ibam", "property": "Bader charges", "method": {"name": "r²SCAN, with Bader's analysis of the density", "program": "our DFT code", "known_error": "In our tests on over 100 crystals, our DFT code's and VASP's mean charges of an element differed by 0.01 e in the median, and by about 0.3 e at most, in perchlorates, where our DFT code's match a calculation with all the electrons."}, "notes": ["A Bader charge is not an oxidation state: in a salt it's usually smaller, and in an alloy it also counts how the atoms share the space.", "Our own script averages the atoms' charges, and gives any maximum of the density on a bond between two like atoms of a non-metal or metalloid to those atoms.", "The remaining notes are on the crystal's structure and ground state.", "r²SCAN puts Cu's and Ag's filled d levels too high, so such a compound's gap is typically 0.6 to 1.1 eV too narrow, and can close."], "structure": {"cell": {"a": 5.99, "b": 14.08, "c": 5.941}, "sites": [["Na", "8j", 0.2333, 0.3265, 0], ["Li", "4a", 0, 0, 0.25], ["Ag", "4b", 0.5, 0, 0.25], ["Se", "8j", 0.2289, 0.1179, 0]], "relaxed_in": "r²SCAN", "starting_structure": "a calculated one from the Alexandria database"}, "values": {"mean_charges_e": {"Na": 0.85, "Li": 0.88, "Ag": 0.13, "Se": -1.35}, "mean_basin_volumes_Å3": {"Na": 9.9, "Li": 3.6, "Ag": 21.2, "Se": 40.2}}, "ground_state": {"method": "r²SCAN", "program": "our DFT code", "energy_above_hull_meV_per_atom": 0, "magnetic_order": "none"}, "run_times": {"this_property": ["Our DFT code, r²SCAN single point with Bader charges (12 atoms, 147 k-points): 23 s on 4 vCPUs (Intel Xeon)."]}}